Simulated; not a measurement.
{"formula": "Zn5Ga", "space_group": "P4/mmm", "property": "relaxed structure and formation energy", "method": {"name": "r²SCAN", "program": "dft", "known_error": "On alloys and other crystals with few anions or none in our tests, it missed measured formation enthalpies by 0.05 eV per atom and volumes by 1.5% on average. Its competing phases and elements may have used any of our builds. Put on one zero, their energies agreed within 0.13 meV per atom in nine of ten, but about one magnetic run in fifty ended in another state."}, "notes": ["A learned potential took the relaxation's first steps, and DFT finished it. No distortion of lower symmetry was looked for, except any that an order of spins or orbitals brings, so the crystal may be unstable against one.", "The hull is built from a list of measured and predicted phases of these elements, in the same method. Most of those were relaxed by a learned potential and then loosely by DFT, which in a few left the potential's cell as it was.", "The states at the Fermi level are averaged over about 0.1 eV.", "A label such as Zn1 counts that element's sites, in the structure's order.", "The formation energy is relative to hcp Zn and α-Ga.", "Our list of phases has no other structure of this formula, so none was compared."], "caution": "Some of these results are doubtful; see the notes after them.", "structure": {"cell": {"a": 2.762, "c": 11.675}, "sites": [["Zn", "1a", 0, 0, 0], ["Zn", "2g", 0, 0, 0.3202], ["Zn", "2h", 0.5, 0.5, 0.1596], ["Ga", "1d", 0.5, 0.5, 0.5]], "relaxed_in": "r²SCAN", "before_relaxation": {"source": "a calculated one from the Alexandria database", "space_group": "P4/mmm", "cell": {"a": 2.838, "c": 11.691}, "sites": [["Zn", "1a", 0, 0, 0], ["Zn", "2g", 0, 0, 0.3241], ["Zn", "2h", 0.5, 0.5, 0.1604], ["Ga", "1d", 0.5, 0.5, 0.5]]}}, "values": {"formation_energy_eV_per_atom": 0.051, "energy_above_hull_meV_per_atom": 51, "cohesive_energy_eV_per_atom": 1.65, "band_gap_eV": 0.0, "states_at_fermi_level_per_eV_per_atom": 0.25, "unenhanced_sommerfeld_coefficient_mJ_per_K2_per_mol_of_atoms": 0.59, "density_g_per_cm3": 7.4, "volume_Å3_per_atom": 14.84, "magnetic_order": "none", "dimensions_of_bonding": 3, "is_polar": false, "nearest_neighbours_Å": {"Zn–Zn": 2.7, "Ga–Ga": 2.76}, "neighbours": {"Zn1": "12 Zn (8 at 2.70 and 4 at 2.76 Å) [cuboctahedron]", "Zn2": "8 Zn (4 at 2.71 and 4 at 2.76 Å) and 4 Ga at 2.87 Å [cuboctahedron]", "Zn3": "12 Zn (4 at 2.70, 4 at 2.71 and 4 at 2.76 Å) [cuboctahedron]", "Ga": "4 Ga at 2.76 Å and 8 Zn at 2.87 Å [cuboctahedron]"}, "lowest_mixture_of_other_formulas": [{"formula": "Zn", "share_of_atoms": 0.833}, {"formula": "Ga", "share_of_atoms": 0.167}], "energy_above_that_mixture_meV_per_atom": 51}, "notes_on_the_results": {"notes": ["In a separate calculation of its elastic constants at 0 K, a strain lowered the structure's energy, so it came out mechanically unstable. These values are for it undistorted.", "The relaxed crystal is itself among the listed phases, one from Alexandria.", "No lower state came from starting with parallel spins."]}, "run_times": {"relaxation_and_ground_state": ["The learned potential PET-MAD, first guess at the structure, which DFT may not use (6 atoms): 9 s on 4 vCPUs (AMD EPYC).", "r²SCAN single point, 5 runs (6 atoms): from 8 s (324 k-points, light settings) to 11 s (972 k-points) on 4 vCPUs (AMD EPYC), summing to 51 s.", "r²SCAN relaxation (6 atoms, 392 k-points, 6 steps): 18 s on 4 vCPUs (AMD EPYC).", "r²SCAN relaxation (6 atoms, 972 k-points, 8 steps): 10 s on 16 vCPUs (AMD EPYC).", "r²SCAN single point with band energies (6 atoms, 484 k-points, bands at 241 k-points): 15 s on 4 vCPUs (AMD EPYC).", "Together these used 8.9 vCPU-minutes."]}}